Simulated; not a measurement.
{"series": "Ru adatoms on metals' hcp (10-10) faces", "what_changes": "the substrate's metal", "about": "These values are gathered from the members' own records, and the series may have further members that aren't given here. A pair of members is compared in the methods that have both. The methods disagree on it if two put it in opposite orders, each by more than any stated margin, and it's otherwise too close to tell if one is within that margin. Signs are counted likewise. A percentage is null where the mean size is within the margin. Agreement between methods doesn't show that they're right.", "quantities": [{"quantity": "barrier for hopping, in the easiest direction, in eV", "methods_and_checks": ["Plane-wave PAW in the DFT code. Sites and paths were searched on a learned potential that was corrected to each member's first method, and were converged in every semilocal one, while any hybrid's values are single points. A barrier for hopping is the highest saddle on the lowest route that was found from the adatom's lowest site to a copy of it, less that site's energy. On flat faces, mostly of metals, r²SCAN+rVV10's barriers have a median error of 26% against 87 measurements, which misses our mark of 20%."], "members": [{"member": "Co(10-10)", "RPBE": 0.082, "r²SCAN+rVV10": 0.114}, {"member": "Ru(10-10)", "note": "Its own record lists a doubt.", "PBEsol": 0.54, "r²SCAN+rVV10": 0.441, "RPBE": 0.503}], "agreement": {"margin": 0.02, "r²SCAN+rVV10 against RPBE": {"on_each_member's_sign": {"agree": 2, "disagree": 0}, "on_each_pair's_order": {"agree": 1, "disagree": 0}, "mean_difference": -0.015, "mean_absolute_difference_as_percent_of_the_mean_size": 16.1, "mean_absolute_difference_in_changes_between_members_as_percent_of_their_mean_size": 22.3}}}, {"quantity": "barrier for hopping, in any other direction, in eV", "methods_and_checks": ["Plane-wave PAW in the DFT code. Sites and paths were searched on a learned potential that was corrected to each member's first method, and were converged in every semilocal one, while any hybrid's values are single points. A barrier for hopping is the highest saddle on the lowest route that was found from the adatom's lowest site to a copy of it, less that site's energy. On flat faces, mostly of metals, r²SCAN+rVV10's barriers have a median error of 26% against 87 measurements, which misses our mark of 20%."], "members": [{"member": "Co(10-10)", "RPBE": 1.098, "r²SCAN+rVV10": 1.333}, {"member": "Ru(10-10)", "note": "Its own record lists a doubt.", "PBEsol": 1.302, "r²SCAN+rVV10": 1.334, "RPBE": 1.073}], "agreement": {"margin": 0.02, "r²SCAN+rVV10 against RPBE": {"on_each_member's_sign": {"agree": 2, "disagree": 0}, "on_each_pair's_order": {"agree": 0, "disagree": 0, "too_close_to_tell": 1}, "mean_difference": 0.248, "mean_absolute_difference_as_percent_of_the_mean_size": 22.8, "mean_absolute_difference_in_changes_between_members_as_percent_of_their_mean_size": 104.0}}}, {"quantity": "barrier for exchange with a surface atom, in eV", "methods_and_checks": ["Plane-wave PAW in the DFT code. Sites and paths were searched on a learned potential that was corrected to each member's first method, and were converged in every semilocal one, while any hybrid's values are single points. In an exchange the adatom takes a surface atom's place, and that atom becomes the adatom. On flat faces, mostly of metals, r²SCAN+rVV10's barriers have a median error of 26% against 87 measurements, which misses our mark of 20%."], "members": [{"member": "Co(10-10)", "RPBE": 0.966, "r²SCAN+rVV10": 0.967}, {"member": "Ru(10-10)", "note": "Its own record lists a doubt.", "PBEsol": 1.905, "r²SCAN+rVV10": 1.822, "RPBE": 1.676}], "agreement": {"margin": 0.02, "r²SCAN+rVV10 against RPBE": {"on_each_member's_sign": {"agree": 2, "disagree": 0}, "on_each_pair's_order": {"agree": 1, "disagree": 0}, "mean_difference": 0.0735, "mean_absolute_difference_as_percent_of_the_mean_size": 5.6, "mean_absolute_difference_in_changes_between_members_as_percent_of_their_mean_size": 20.4}}}, {"quantity": "adsorption energy, in eV", "methods_and_checks": ["Plane-wave PAW in the DFT code. Sites and paths were searched on a learned potential that was corrected to each member's first method, and were converged in every semilocal one, while any hybrid's values are single points. An adsorption energy is from the clean slab and the free atom, and is negative where the atom binds. Against 26 measured adsorption energies of metal atoms, nearly all on metals, r²SCAN+rVV10's median error is 26% (0.53 eV; always guessing the measured median gives 15%), and it binds too strongly in 21. That misses our mark of 10%."], "members": [{"member": "Co(10-10)", "RPBE": -4.622, "r²SCAN+rVV10": -5.481}, {"member": "Ru(10-10)", "note": "Its own record lists a doubt.", "PBEsol": -6.855, "r²SCAN+rVV10": -5.788, "RPBE": -5.263}], "agreement": {"margin": 0.02, "all methods": {"on_each_member's_sign": {"agree": 2, "disagree": 0}, "on_each_pair's_order": {"agree": 1, "disagree": 0}}, "r²SCAN+rVV10 against RPBE": {"on_each_member's_sign": {"agree": 2, "disagree": 0}, "on_each_pair's_order": {"agree": 1, "disagree": 0}, "mean_difference": -0.692, "mean_absolute_difference_as_percent_of_the_mean_size": 14.0, "mean_absolute_difference_in_changes_between_members_as_percent_of_their_mean_size": 52.1}}}]}